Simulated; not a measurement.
{"formula": "Rb3TlTe2O8", "space_group": "P-3m1", "property": "effective masses", "method": {"name": "r²SCAN without spin–orbit coupling or phonons, as the bare bands' conductivity masses, averaged over each edge's carriers at 300 K", "program": "The DFT code and BoltzTraP2 26.3.1", "known_error": "We have no test on bands as narrow as its holes', whose masses depend strongly on the functional, and whose real carriers often hop as small polarons, while in our tests the electrons' masses of 12 semiconductors were 8% off HSE06's."}, "notes": ["A carrier's mass is the harmonic mean over directions.", "The distance to the next band is the least at one k-point, among the states within 0.1 eV of the edge.", "Spin–orbit coupling on its heavy atoms can change the masses markedly.", "The remaining notes are on the crystal's structure and ground state.", "The gap in r²SCAN is typically 20 to 30% too narrow, by our tests."], "caution": "Some of these results are doubtful; see the notes after them.", "values": {"electron_mass_mₑ": 0.66, "electron_masses_by_direction_mₑ": {"in the ab plane": 0.56, "along c": 0.97}, "electron_density_of_states_mass_mₑ": 0.66, "effective_density_of_conduction_states_at_300_K_per_cm3": 1.3e+19, "conduction_bottom_at": "A", "distance_to_the_next_conduction_band_eV": 1.46, "hole_mass_mₑ": 3.3, "hole_masses_by_direction_mₑ": {"in the ab plane": 2.2, "along c": 38}, "hole_density_of_states_mass_mₑ": 7.8, "effective_density_of_valence_states_at_300_K_per_cm3": 5.5e+20, "valence_top_at": "H", "distance_to_the_next_valence_band_eV": 0.81}, "structure": {"cell": {"a": 6.411, "c": 8.219}, "sites": [["Rb", "1a", 0, 0, 0], ["Rb", "2d", "1/3", "2/3", 0.3444], ["Tl", "1b", 0, 0, 0.5], ["Te", "2d", "1/3", "2/3", 0.8015], ["O", "2d", "1/3", "2/3", 0.0219], ["O", "6i", 0.1806, 0.8194, 0.7176]], "relaxed_in": "r²SCAN", "starting_structure": "a calculated one from the Alexandria database"}, "ground_state": {"method": "r²SCAN", "program": "dft", "energy_above_hull_meV_per_atom": 36, "magnetic_order": "none"}, "notes_on_the_results": {"notes": ["HSE06 puts the valence top at K, so the holes' masses may differ from these."]}, "run_times": {"this_property": ["r²SCAN single point with band energies (14 atoms, 36 k-points, bands at 31 k-points): 17 s on 4 vCPUs (Intel Xeon).", "r²SCAN single point with band energies, 4 runs (14 atoms, 36 k-points): from 8 s (bands at 53 k-points) to 41 s (bands at 320 k-points) on 16 vCPUs, summing to 75 s.", "BoltzTraP2, band interpolation and Boltzmann transport (14 atoms, 2 bands, 248 irreducible k-points): 3 s on 4 vCPUs (AMD EPYC).", "Together these used 21 vCPU-minutes."]}}